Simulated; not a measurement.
{"formula": "CsSc2Cl7", "space_group": "P2_1/m", "property": "Bader charges", "method": {"name": "r²SCAN+rVV10, with Bader's analysis of the density", "program": "our DFT code", "known_error": "In our tests on over 100 crystals, our DFT code's and VASP's mean charges of an element differed by 0.01 e in the median, and by about 0.3 e at most, in perchlorates, where our DFT code's match a calculation with all the electrons."}, "notes": ["Sites are numbered by element in the order of the structure's list, and are given only where an element's atoms differ by 0.05 e or more.", "A Bader charge is not an oxidation state: in a salt it's usually smaller, and in an alloy it also counts how the atoms share the space.", "Our own script averages the atoms' charges, and gives any maximum of the density on a bond between two like atoms of a non-metal or metalloid to those atoms.", "The remaining notes are on the crystal's structure and ground state.", "The gap of a halide in r²SCAN+rVV10 is typically 25 to 35% too narrow, by our tests."], "structure": {"cell": {"a": 6.296, "b": 11.974, "c": 7.33, "beta": 90.26}, "sites": [["Cs", "2e", 0.0536, 0.25, 0.3614], ["Sc", "4f", 0.4054, 0.1095, 0.8499], ["Cl", "2e", 0.1023, 0.25, 0.8633], ["Cl", "2e", 0.555, 0.25, 0.085], ["Cl", "2e", 0.5621, 0.25, 0.6304], ["Cl", "4f", 0.2436, 0.0035, 0.6208], ["Cl", "4f", 0.262, 0.499, 0.1135]], "relaxed_in": "r²SCAN+rVV10", "starting_structure": "a calculated one from the Open Quantum Materials Database"}, "values": {"mean_charges_e": {"Cs": 0.9, "Sc": 2.0, "Cl": -0.7}, "charges_of_unlike_sites_e": {"Cl1": -0.71, "Cl2": -0.73, "Cl3": -0.71, "Cl4": -0.68, "Cl5": -0.69}, "mean_basin_volumes_Å3": {"Cs": 37.7, "Sc": 9.6, "Cl": 31.3}}, "ground_state": {"method": "r²SCAN+rVV10", "program": "our DFT code", "energy_above_hull_meV_per_atom": 19, "magnetic_order": "none"}, "run_times": {"this_property": ["Our DFT code, r²SCAN+rVV10 single point with Bader charges (20 atoms, 72 k-points): 19 s on 16 vCPUs (Intel Xeon)."]}}